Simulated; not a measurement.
{"formula": "Ta2O5", "space_group": "C2/c", "property": "point defect", "of": {"defect": "interstitial Mn"}, "method": {"name": "r²SCAN supercell at one k-point, searched from several starting structures in PBEsol, corrected for its size, and set against HSE06's band edges", "program": "VASP 6.6.1, with our DFT code for the band edges and the permittivity, and pydefect 0.10.1 for the correction", "known_error": "Twenty-nine levels of Ti to Cu, nearly all in tetrahedral semiconductors, were 0.2 eV from measured ones on average, but both in gaps of over 3.5 eV were 0.8 too high; formation energies were 0.5 eV off for Schottky and Frenkel pairs, nearly all in halides, and a like calculation of neutral oxygen vacancies was 0.8 eV off."}, "notes": ["Charges from +7 to +1 were calculated, in a supercell of 70 atoms whose images lie 9.7 Å apart. There, at one mean-value k-point, away from Γ, VASP relaxed 61 defect structures with PBEsol, and then, with r²SCAN, the best at each charge that the defect held. A relaxation stops, often at its first step in the second functional, once it is predicted to gain under 4 meV more in the first or 8 meV in the second, and that gain is counted. One that runs out of steps may have up to 50 meV left. The size correction (after Kumagai and Oba) uses a static permittivity of 20 to 47 by axis.", "Only its likeliest places were calculated, so a lower one may have been missed. Only the nearest neighbours are listed, so longer bonds may be left out. In such a compound of Ta, HSE06's gap may be too wide as well as too narrow, and the levels' depths err with it. The edges' error also passes into the formation energies of charged states, and of those with a shallow or localised carrier.", "The remaining notes are on the crystal's structure and ground state.", "In a wide-gap oxide of Ti, V, Nb, Ta, Mo or W, the gap in r²SCAN is typically 0 to 15% below the measured edge of absorption, by our tests."], "caution": "Some of these results are doubtful; see the notes after them.", "values": {"host_band_gap_eV": 4.69, "further_charges_may_be_stable": true, "growth_for_these_energies": {"favours_the_defect": "most", "chemical_potentials_from_elements_at_0_K_eV": {"Mn": -0.15}, "in_equilibrium_with": ["solid TaMn (structure by analogy)", "solid MnTa₂O₆ from the Materials Project"]}, "unpaired_electrons": {"+4": 3, "+3": 4, "+2": 5}}, "structure": {"cell": {"a": 12.82, "b": 4.867, "c": 5.534, "beta": 103.83}, "sites": [["Ta", "8f", 0.1403, 0.2463, 0.2653], ["O", "4e", 0, 0.1032, 0.25], ["O", "8f", 0.1103, 0.4452, 0.975], ["O", "8f", 0.2049, 0.0707, 0.6276]], "relaxed_in": "r²SCAN", "starting_structure": "a calculated one from the Open Quantum Materials Database"}, "ground_state": {"method": "r²SCAN", "program": "our DFT code", "energy_above_hull_meV_per_atom": 0, "magnetic_order": "none"}, "notes_on_the_results": {"notes": ["Aligned by the mean electrostatic potential, HSE06's valence-band top lies 0.72 eV below r²SCAN's, and its conduction-band bottom 0.33 eV above r²SCAN's, whose gap is 3.64 eV with the supercell's settings. These values leave out spin–orbit coupling, which narrows the ground state's gap by 0.04 eV. Unless it is said below, a deep level stays put while those edges move, so its depth changes by that edge's shift.", "With r²SCAN, VASP also ran the states that are stable or nearly so in a larger supercell, of 168 atoms whose images lie 12.8 Å apart, but at a charge of +5, a carrier that was held in the first cell didn't stay localised there. So they all keep the first cell's energies, of which that state's is less sure than usual.", "The level (+2/+1) isn't given: a further electron may well be held like the one before it, but this method can't show how deeply. It isn't known whether the defect can turn negative.", "At a charge of +3, with four unpaired electrons and 93% of the atoms' spin on one Mn, it has 5 O at 1.87 to 2.04 Å. At a charge of +2, with five unpaired electrons and 92% of the atoms' spin on one Mn, it has 5 O at 1.97 to 2.29 Å. At a charge of +4, with three unpaired electrons and 94% of the atoms' spin on one Mn, it has 6 O at 1.85 to 1.99 Å. At a charge of +1, it has 6 O at 1.97 to 2.05 Å. At a charge of +5, with two unpaired electrons and 77% of the atoms' spin on one Mn, it has 6 O at 1.75 to 2.08 Å. At a charge of 0 the defect has the localised electron. 41% of its orbital is on one Ta, with 17% in all on two more Ta nearby. The first Ta's 6 bonds to O, of 1.90 to 2.12 Å, lengthen by between 0.00 and 0.06 Å.", "From its element at 0 K, whatever else that would form, it costs 0.15 eV less.", "At a charge of +3 the defect can capture a hole from the valence-band top, which frees 2.36 eV. The atoms then move, by 2.6 amu^½ Å in mass-weighted distance, and give 1.40 eV to phonons, so the emission peaks at 0.96 eV. Of that relaxation, 0.50 eV is the correction for the cell's size, mostly for the ions' polarisation beyond it. The motion and its forces are only those within the cell. By the forces that set off that motion, the phonons' mean energy is 53 meV, and so the Huang–Rhys factor is 26. That makes the band 0.64 eV wide at half its height in the cold, and 0.73 eV at 300 K. The two states' parabolas cross 0.16 eV up, which is the classical barrier to capture without light. Any error in HSE06's gap passes into these energies. Stiff modes rule the phonons' mean energy, so the Huang–Rhys factor is a lower bound. This isn't the light of a transition within Mn's own d or f shells, which wasn't calculated. The hole is taken from its band's edge, though by this method it first traps itself in this crystal, by 0.51 eV, which would lower the zero-phonon line by as much. In our tests in GaN, this method's emission peaks were 0.15 to 0.9 eV too low.", "Where Mn has a partly filled d or f shell, its levels are less sure, since r²SCAN misplaces such a shell. At a charge of +7 a state with four unpaired electrons lay lowest in PBEsol, but had some of its charge in a band. So the one that was kept, with no unpaired electrons, may be an excited state, and that charge more stable than it seems. No run was made at a negative charge, since the search stops where PBEsol shows no level of the defect's own for more electrons, so such a state isn't ruled out. At a charge of +6 the correction for the cell's size is 2.7 eV. It takes the charge as a point, and hasn't been tested here at so high a charge, so what rests on that state is less sure than usual.", "These further numbers aren't settled. By r²SCAN's own states, at +7, +6, +5, +4, +3, +2 and +1, without the trapped one, (+2/+1) lies 0.12 eV inside the conduction band.", "At a charge of +5, but for the move of the valence-band top to HSE06's, holes are bound hardly more deeply than in the perfect crystal, if at all, and may lie on the host. So that charge isn't counted. Whether a charge more positive than +4 is stable isn't known, since that turns on an energy that this method can't give. Whether a charge more negative than +1 is stable isn't known, since that turns on an energy that this method can't give.", "These numbers aren't settled, and are only for information. With the Fermi level at the valence-band top, the formation energy came out at −11.68 eV at a charge of +7, −12.22 eV at +6, −12.06 eV at +5, −2.26 eV or less at +1 and 2.34 eV at 0. A bound isn't a run's energy, but that of the next charge with a weakly bound carrier added. A localised carrier's energy is from an orbital of the distorted cell without it, and moves with its band edge from r²SCAN to HSE06. Counted from the valence-band top, the runs put the level (+6/+5) at 0.15 eV and the level (+5/+4) at 0.18 eV.", "O₂ is taken as no richer than at 1000 K and 1 bar, and all else is at 0 K. With the Fermi level less than 3.42 eV above the valence-band top its energy is below zero, so it would form until it had pushed the Fermi level back.", "This defect has no settled list of stable charges in HSE06, so the functionals aren't compared on those, or on whether it has donor or acceptor levels. Of the levels that can be compared, (+4/+3) differs most: r²SCAN and HSE06 put it 50% and 39% of the way up their gaps, and differ by 11% of the gap. Levels that aren't settled in r²SCAN or HSE06 are left out of this comparison, and the functionals may differ more on those. These results aren't independent: the hybrid starts from r²SCAN's structures and spins and tries no other charge, and r²SCAN takes HSE06's band edges. The defect wasn't calculated in DD-RSH-CAM.", "Across a series of dopants between the atoms in this crystal, r²SCAN, HSE06 and DD-RSH-CAM mostly agree on the trend of the levels that all three give as values. Among 7 dopants, 13 pairs of those levels have the same charges and lie at least 5% of the gap apart in some functional, and all three put 11 of these pairs in the same order. That leaves out any level that one of them doesn't settle, on which they may agree less. On whether a dopant can turn positive, negative, both or neither anywhere in the gap, they agree for 6 of the 6 whose stable charges all three give."]}, "run_times": {"this_property": ["Our DFT code, r²SCAN single point (14 atoms, 60 k-points): 4 s on 4 vCPUs (AMD EPYC).", "Our DFT code, HSE06 single point with band energies (14 atoms, 36 k-points, bands at 7 k-points): 61 s on 16 vCPUs (AMD EPYC).", "Our DFT code, r²SCAN single point with band energies (14 atoms, 120 k-points, bands at 4 k-points): 8 s on 4 vCPUs (AMD EPYC).", "Our DFT code, r²SCAN DFPT Γ-point phonons, permittivity and Born charges with their ground state (14 atoms, 60 k-points, further k-points of its own for the field's response): 23 s on 16 vCPUs (AMD EPYC).", "pydefect, finite-size charge corrections, 84 runs: 1 to 7 s each on 4 vCPUs, summing to 3.3 min.", "Its runs, timed or not, include those on the perfect crystal, and any on an element, but not those behind its hull of competing phases."]}}